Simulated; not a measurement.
{"formula": "K2PuI4Cl2", "space_group": "C2/m", "property": "effective masses", "method": {"name": "r²SCAN+rVV10 without spin–orbit coupling or phonons, as the bare bands' conductivity masses, averaged over each edge's carriers at 300 K", "program": "The DFT code and BoltzTraP2 26.3.1", "known_error": "We have no test on magnets or on bands as narrow as its electrons', whose masses depend strongly on the functional, and whose real carriers often hop as small polarons."}, "notes": ["A carrier's mass is the harmonic mean over directions.", "The distance to the next band is the least at one k-point, among the states within 0.1 eV of the edge.", "The masses are averaged over magnetic domains.", "The moments are held in their order, which a real crystal may have lost at 300 K. Another order, even of nearly the same energy, can halve or double a heavy mass.", "Values are capped at 50 mₑ. A heavier mass is only rough, and the interpolation's noise can make it far too light.", "In reality an actinide's 5f bands are much changed by spin–orbit coupling and by correlation, which are left out, so the figures for any edge that is made of them are only a rough guide.", "The remaining notes are on the crystal's structure and ground state.", "A partly filled 5f shell has several states in r²SCAN, and a calculation can end in one that is up to 0.1 eV per atom above the lowest, with another gap and another ranking of the magnetic orders.", "r²SCAN puts the filled 5f levels of plutonium too high and the empty ones too low, so the real gap may be much wider than r²SCAN's, as it was by 1.5 to 2 eV in our tests of three dioxides.", "r²SCAN+rVV10 can choose the wrong magnetic order, or give one to a crystal that really has none."], "caution": "Some of these results are doubtful; see the notes after them.", "values": {"electron_mass_mₑ": "over 50", "electron_masses_by_direction_mₑ": {"at 13° from c": "over 50", "at 13° from the normal to the bc plane": "over 50", "along b": "over 50"}, "electron_density_of_states_mass_mₑ": 16, "effective_density_of_conduction_states_at_300_K_per_cm3": 1.6e+21, "distance_to_the_next_conduction_band_of_its_spin_eV": 0.22, "hole_mass_mₑ": 1.1, "hole_masses_by_direction_mₑ": {"along b": 0.6, "at 5° from c": 1.1, "at 5° from the normal to the bc plane": 6.8}, "hole_density_of_states_mass_mₑ": 1.6, "effective_density_of_valence_states_at_300_K_per_cm3": 5.1e+19, "distance_to_the_next_valence_band_of_its_spin_eV": 0.14}, "structure": {"cell": {"a": 13.215, "b": 8.122, "c": 8.2, "beta": 129.2}, "sites": [["K", "4i", 0.2513, 0, 0.7888], ["Pu", "2a", 0, 0, 0], ["I", "8j", 0.042, 0.2559, 0.2992], ["Cl", "4i", 0.243, 0, 0.1645]], "relaxed_in": "r²SCAN+rVV10", "starting_structure": "a calculated one, made by putting other elements into a structure from the Materials Project or the Crystallography Open Database and relaxing it with the learned potential PET-OMat"}, "ground_state": {"method": "r²SCAN+rVV10", "program": "dft", "energy_above_hull_meV_per_atom": 59, "magnetic_order": "antiferromagnetic"}, "notes_on_the_results": {"notes": ["Electrons: 57 mₑ at 13° from c, 130 at 13° from the normal to the bc plane and 180 along b, with a harmonic mean of 98. Their density-of-states mass, with all bands and valleys, is 15.9 mₑ. At the edge's own wavevector, the next band of its spin lies 0.25 eV higher. Among the states within 0.1 eV of the edge, that vertical distance falls to about 0.22 eV.", "The gap of these bands, 0.66 eV, is well under HSE06's, 1.43, so their edges may be other states than the real ones, or have other shapes.", "The magnetic cell is twice as large as the crystal's primitive cell. That folds the bands, so the next band can be the same one, brought from another wavevector.", "The remaining notes are on the crystal's structure and ground state.", "The ground state's moments on plutonium are the spins alone, without the orbital moments that spin–orbit coupling brings. The real moments on plutonium, and their order, may be quite different, or they may vanish."]}, "run_times": {"this_property": ["r²SCAN+rVV10 single point with band energies, 5 runs (18 atoms, 64 k-points, spin-polarised): from 2.7 min (bands at 43 k-points) to 8.6 min (bands at 269 k-points) on 16 vCPUs (Intel Xeon), summing to 30 min.", "BoltzTraP2, band interpolation and Boltzmann transport (18 atoms, 16 bands, 570 irreducible k-points): 8 s on 4 vCPUs (AMD EPYC).", "Together these used 8.1 vCPU-hours."]}}